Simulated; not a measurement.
{"formula": "RbGa2I8", "space_group": "C2/m", "property": "orbital make-up of the electronic states", "method": {"name": "r²SCAN+rVV10, with Löwdin's projections of the states", "program": "our DFT code", "known_error": "In our tests on 61 crystals, our DFT code and VASP agreed within 0.05 eV on a centre and 1 point on a share nine times in ten, but another choice of orbitals often changes a share by 10 to 60% of itself, and typically moves a centre by 0.1 eV, or by 0.3 for an early metal's d and 0.7 for a metal's p."}, "notes": ["Our DFT code projects the states on free atoms' orbitals, made orthogonal by Löwdin's method, and our own script averages over energy, so counts and shares are approximate.", "A shell's centre is the mean energy of the middle 80% of its filled states, over all its element's atoms, and its marks are the means around their 10% and 90% points. Its count includes its share of the bonds, so a formally empty shell has one too.", "Energies are from the valence-band top, and states are counted down to −17 eV. A shell may have gaps between its marks, so its centre is a mean and needn't be a level. Weight in a distant band can pull a mark far out, and the centre too.", "The shares of the highest filled and the lowest empty state are means over any states that are degenerate with them. Those within 0.3 eV can differ, since a flatter band nearby can outweigh that state.", "The rest of the states lies in shells that aren't named, such as most elements' outer s, or in no orbital, as between the atoms. Most metals' empty p shells aren't projected on, so their neighbours' counts and shares take in part of that weight.", "These states are calculated without spin–orbit coupling, which would split I 5p and Rb 4p.", "The remaining notes are on the crystal's structure and ground state.", "r²SCAN+rVV10 can choose the wrong magnetic order, or give one to a crystal that really has none."], "caution": "The crystal's structure or ground state is in some doubt; see the notes after the results.", "values": {"filled_shells": {"Rb 4p": {"electrons_per_atom": 6.0, "centre_eV": -10.41, "lower_mark_eV": -10.4, "upper_mark_eV": -10.4}, "Ga 4s": {"electrons_per_atom": 1.1, "centre_eV": -7.11, "lower_mark_eV": -12.7, "upper_mark_eV": -5.7}, "Ga 4p": {"electrons_per_atom": 1.8, "centre_eV": null, "lower_mark_eV": null, "upper_mark_eV": -2.2}, "I 5p": {"electrons_per_atom": 5.2, "centre_eV": -1.68, "lower_mark_eV": -3.7, "upper_mark_eV": -0.6}}, "shares_within_0.3_eV_of_the_valence_band_top_percent": {"I 5p": 98, "Ga 4p": 1, "the rest": 1}, "shares_within_0.3_eV_of_the_conduction_band_bottom_percent": {"I 5p": 94, "Ga 4p": 2, "Ga 4s": 1, "the rest": 3}, "shares_of_the_highest_filled_state_percent": {"I 5p": 99, "the rest": 1}, "shares_of_the_lowest_empty_state_percent": {"I 5p": 92, "Ga 4p": 3, "Ga 4s": 1, "the rest": 4}}, "structure": {"cell": {"a": 14.343, "b": 12.134, "c": 7.015, "beta": 115.54}, "sites": [["Rb", "2a", 0, 0, 0], ["Ga", "4i", 0.2357, 0, 0.7552], ["I", "4i", 0.2751, 0, 0.4337], ["I", "4i", 0.415, 0, 0.0979], ["I", "8j", 0.1373, 0.1718, 0.7642]], "relaxed_in": "r²SCAN+rVV10", "starting_structure": "a calculated one from the Alexandria database"}, "ground_state": {"method": "r²SCAN+rVV10", "program": "our DFT code", "energy_above_hull_meV_per_atom": 105, "magnetic_order": "antiferromagnetic"}, "repeats": [{"of": "the analysis of the shells", "report": ["Where the record gives no value, any figure that this repeat has for it isn't a value either.", "Our own script projected VASP's r²SCAN+rVV10 states of our DFT code's structure on free atoms' orbitals, made orthogonal by Löwdin's method, so counts and shares are approximate.", "Filled states per atom, of the shells that this analysis covers, with their centre, and in brackets their mean energies around the 10% and the 90% mark: Rb 4p, 6.0 electrons at −10.41 eV (−10.44 to −10.36); Ga 4s, 1.1 electrons at −7.10 eV (−12.70 to −5.70); Ga 4p, 1.8 electrons at −5.25 eV (−12.02 to −2.19); I 5p, 5.2 electrons at −1.68 eV (−3.70 to −0.59).", "Energies are from the valence-band top, and states are counted down to −17 eV. A shell may have gaps between its marks, and a little weight in a distant band can pull either one far out.", "The highest energy at which Rb 4p holds most of the states is −10.35 eV, and the next band begins 4.40 eV above that."]}, {"of": "the analysis of the band edges", "report": ["Where the record gives no value, any figure that this repeat has for it isn't a value either.", "Our own script projected VASP's r²SCAN+rVV10 states of our DFT code's structure on free atoms' orbitals, made orthogonal by Löwdin's method, so counts and shares are approximate.", "States within 0.3 eV of the valence-band top: 98% I 5p and 1% Ga 4p. The highest filled state itself is 99% I 5p.", "States within 0.3 eV of the conduction-band bottom: 94% I 5p, 2% Ga 4p, 1% Ga 4s and 3% in other orbitals. The lowest empty state itself is 92% I 5p, 3% Ga 4p, 1% Ga 4s and 3% in other orbitals.", "The analysis covers only Ga 4s, Ga 4p and I 5p, so any other shell, such as the s of Rb, counts among the other orbitals, however large its part."]}], "notes_on_the_results": {"notes": ["Part of Ga 4p lies far down, among the s bands, which pull its lower mark down to −12.0 eV, and can pull its centre too, which comes out at −5.34 eV, so neither is given as a value.", "The highest energy at which Rb 4p holds most of the states is −10.35 eV, and the next band begins 4.45 eV above that.", "The remaining notes are on the crystal's structure and ground state.", "The crystal's relaxation moved far from the starting structure.", "The ground state's band edges weren't searched for again with spin–orbit coupling, so its gap with that may be too wide.", "In r²SCAN+rVV10, a gap as narrow as this crystal's is often half the real one, or less."]}, "run_times": {"this_property": ["Our DFT code, r²SCAN+rVV10 single point with density of states (22 atoms, 48 k-points, 245-point k-mesh for the density of states, spin-polarised): 9.5 min on 16 vCPUs (Intel Xeon)."]}}